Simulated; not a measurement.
{"formula": "AlP", "space_group": "F-43m", "property": "point defect", "of": {"defect": "P vacancy"}, "method": {"name": "HSE06 supercell at one k-point, with the atoms relaxed from where r²SCAN left them after a search in PBEsol, and corrected for its size, with r²SCAN's changes of energy in a larger supercell of 128 atoms", "program": "VASP 6.6.1, with our DFT code for the band gap and the permittivities, and pydefect 0.10.1 for the correction", "known_error": "Seven anion vacancies' levels were 0.5 eV from measured ones on average; those tests had no larger supercell and no relaxation in the hybrid."}, "notes": ["The remaining notes are on the crystal's structure and ground state.", "The gap in r²SCAN is typically 20 to 30% too narrow, by our tests."], "caution": "Some of these results are doubtful; see the notes after them.", "values": {"host_band_gap_eV": 2.29, "stable_charges": [3, 1, -1], "further_charges_may_be_stable": true, "transition_levels": [{"charges": "+3/+1", "above_valence_band_eV": 0.49, "below_conduction_band_eV": 1.8}, {"charges": "+1/-1", "above_valence_band_eV": 1.83, "below_conduction_band_eV": 0.46}]}, "structure": {"cell": {"a": 5.479}, "sites": [["Al", "4a", 0, 0, 0], ["P", "4c", 0.25, 0.25, 0.25]], "relaxed_in": "r²SCAN", "starting_structure": "a measured one from the Crystallography Open Database"}, "ground_state": {"method": "r²SCAN", "program": "our DFT code", "energy_above_hull_meV_per_atom": 0, "magnetic_order": "none"}, "notes_on_the_results": {"notes": ["Charges from +3 to −3 were calculated, in a supercell of 54 atoms whose images lie 11.6 Å apart. There, at one mean-value k-point, away from Γ, VASP relaxed 20 defect structures with PBEsol, and then, with r²SCAN, the best at each charge that the defect held. A relaxation stops, often at its first step in the second functional, once it is predicted to gain under 4 meV more in the first or 8 meV in the second, and that gain is counted. One that runs out of steps may have up to 50 meV left. The size correction (after Kumagai and Oba) uses a static permittivity of 9.5.", "VASP then relaxed the perfect cell and seven of the defect's structures in HSE06, on the same lattice. The perfect cell's atoms hardly moved. The valence-band top is the perfect cell's highest level, moved by r²SCAN's step from its k-point to the true top, and the gap of 2.3 eV is HSE06's by our DFT code.", "With r²SCAN, VASP also relaxed the states that are stable or nearly so in a larger supercell, of 128 atoms whose images lie 15.5 Å apart, and corrected them likewise. That changed their energies by −0.03 eV at +3, +0.05 eV at +2, +0.06 eV at +1, +0.06 eV at 0 and −0.11 eV at −1. HSE06 wasn't run in that cell, and its energies at those charges are given the same changes. A still larger cell might move a level by up to as much again, either way.", "As the Fermi level rises through the gap, the defect's charge goes from +3 to +1, then −1. (+3/+1) lies 0.49 eV above the valence-band top and 1.80 eV below the conduction-band bottom. It takes more than one electron at once, but there the charge +2 lies 0.06 eV higher, so near that a negative U isn't shown. (+1/−1) lies 1.83 eV above the valence-band top and 0.46 eV below the conduction-band bottom. It takes more than one electron at once, but there the charge 0 lies 0.01 eV higher, so near that a negative U isn't shown.", "Counting from the valence-band top, the study from r²SCAN's energies, in the same gap, has (+3/+2) at 0.45 eV; (+2/+1) at 0.45 eV; (+1/0) at 1.80 eV; (0/−1) at 1.93 eV.", "At a charge of +3, its 4 nearest Al (at first 2.37 Å away) move about 0.55 Å outwards. At a charge of +1, its 4 nearest Al (at first 2.37 Å away) move by under 0.05 Å on average. At a charge of −1, its 4 nearest Al (at first 2.37 Å away) move about 0.3 Å inwards.", "The defect's own relaxation in HSE06 gained 0.01 eV at +3, 0.00 eV at +2, 0.01 eV at +1, 0.01 eV at 0, 0.02 eV at −1, 0.02 eV at −2 and 0.01 eV at −3.", "The following capture's numbers are only for information, and aren't settled, since one of its two states isn't counted as stable. At a charge of +3 the defect can capture an electron from the conduction-band bottom, which frees 1.74 eV. The atoms then move, by 2.8 amu^½ Å in mass-weighted distance, and give 0.43 eV to phonons, so the emission peaks at 1.31 eV. Of that relaxation, 0.02 eV is the correction for the cell's size, mostly for the ions' polarisation beyond it. The motion and its forces are only those within the cell. By the forces that set off that motion, the phonons' mean energy is 21 meV, and so the Huang–Rhys factor is 20. That makes the band 0.23 eV wide at half its height in the cold, and 0.36 eV at 300 K. The two states' parabolas cross 0.99 eV up, which is the classical barrier to capture without light. Any error in HSE06's gap passes into these energies. This capture is at the level (+3/+2), 0.55 eV above the valence-band top and 1.74 eV below the conduction-band bottom. That isn't among the levels above, since the state at a charge of +2 misses being stable by 0.06 eV where it comes nearest. In that state, with one unpaired electron and 51% of the atoms' spin on three Al, its 4 nearest Al (at first 2.37 Å away) move about 0.3 Å outwards."]}, "run_times": {"this_property": ["Our DFT code, r²SCAN single point (2 atoms, 6×6×6 k-mesh): 3 s on 4 vCPUs (Intel Xeon).", "Our DFT code, HSE06 single point with band energies (2 atoms, 6×6×6 k-mesh, bands at 2 k-points): 7 s on 16 vCPUs (Intel Xeon).", "Our DFT code, r²SCAN single point with band energies (2 atoms, 432 k-points, bands at 4 k-points): 3 s on 4 vCPUs (Intel Xeon).", "Our DFT code, r²SCAN DFPT Γ-point phonons, permittivity and Born charges with their ground state (2 atoms, 6×6×6 k-mesh, 6×6×6 k-mesh for the density and further k-points of its own for the field's response): 7 s on 4 vCPUs (Intel Xeon).", "pydefect, finite-size charge corrections, 35 runs: 2 to 3 s each on 4 vCPUs, summing to 73 s.", "Its runs, timed or not, include those on the perfect crystal, and the semilocal search for the defect's structures."]}}